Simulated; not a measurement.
{"formula": "Cs2Bi(CO3)2", "space_group": "C2/m", "property": "effective masses", "method": {"name": "r²SCAN without spin–orbit coupling or phonons, as the bare bands' conductivity masses, averaged over each edge's carriers at 300 K", "program": "The DFT code and BoltzTraP2 26.3.1"}, "notes": ["A carrier's mass is the harmonic mean over directions.", "The distance to the next band is the least at one k-point, among the states within 0.1 eV of the edge.", "The masses are averaged over magnetic domains.", "Spin–orbit coupling on its heavy atoms can change the masses markedly.", "The moments are held in their order, which a real crystal may have lost at 300 K. Another order, even of nearly the same energy, can halve or double a heavy mass.", "Values are capped at 50 mₑ. A heavier mass is only rough, and the interpolation's noise can make it far too light.", "The remaining notes are on the crystal's structure and ground state.", "With spin–orbit coupling a gap in r²SCAN is usually too narrow, so it needn't be nearer the real one than the gap without.", "r²SCAN can choose the wrong magnetic order, or give one to a crystal that really has none."], "caution": "Some of these results are doubtful; see the notes after them.", "structure": {"cell": {"a": 12.275, "b": 5.215, "c": 7.318, "beta": 114.61}, "sites": [["Cs", "4i", 0.1866, 0, 0.6926], ["Bi", "2a", 0, 0, 0], ["C", "4i", 0.4914, 0, 0.7787], ["O", "4i", 0.4011, 0, 0.0888], ["O", "8j", 0.0652, 0.2857, 0.2885]], "relaxed_in": "r²SCAN", "starting_structure": "a calculated one from the Alexandria database"}, "values": {"electron_mass_mₑ": 39, "electron_masses_by_direction_mₑ": {"along b": 22, "at 19° from [10−1]": "over 50", "at 12° from [101]": "over 50"}, "electron_density_of_states_mass_mₑ": 19, "effective_density_of_conduction_states_at_300_K_per_cm3": 2.1e+21, "distance_to_the_next_conduction_band_of_its_spin_eV": 1.12, "hole_mass_mₑ": 34, "hole_masses_by_direction_mₑ": {"along b": 20, "at 9° from [10−1]": 45, "at 22° from [101]": "over 50"}, "hole_density_of_states_mass_mₑ": 16, "effective_density_of_valence_states_at_300_K_per_cm3": 1.7e+21, "distance_to_the_next_valence_band_of_its_spin_eV": 1.2}, "ground_state": {"method": "r²SCAN", "program": "dft", "energy_above_hull_meV_per_atom": 66, "magnetic_order": "antiferromagnetic"}, "notes_on_the_results": {"notes": ["Electrons: 21.6 mₑ along b, 53 at 19° from [10−1] and 84 at 12° from [101], with a harmonic mean of 39.0. Their density-of-states mass, with all bands and valleys, is 19.0 mₑ. At the edge's own wavevector, the next band of its spin lies 1.67 eV higher. Among the states within 0.1 eV of the edge, that vertical distance falls to about 1.12 eV.", "Holes: 19.8 mₑ along b, 44.9 at 9° from [10−1] and 68 at 22° from [101], with a harmonic mean of 34.3. Their density-of-states mass, with all bands and valleys, is 16.3 mₑ. At the edge's own wavevector, the next band of its spin lies 1.40 eV lower. Among the states within 0.1 eV of the edge, that vertical distance falls to about 1.20 eV.", "The magnetic cell is twice as large as the crystal's primitive cell. That folds the bands, so the next band can be the same one, brought from another wavevector.", "The remaining notes are on the crystal's structure and ground state.", "The crystal's relaxation moved far from the starting structure.", "Where a spin is spread over several atoms, as here, the gap in r²SCAN was typically about half of HSE06's in our tests."], "on_the_method": {"known_error": "We have no test on magnets or on bands as narrow as its electrons' and holes', whose masses depend strongly on the functional, and whose real carriers often hop as small polarons."}}, "run_times": {"this_property": ["r²SCAN single point with band energies, 5 runs (22 atoms, 120 k-points, spin-polarised): from 30 s (bands at 2 k-points) to 2.5 min (bands at 320 k-points) on 16 vCPUs (Intel Xeon), summing to 6.6 min.", "BoltzTraP2, band interpolation and Boltzmann transport (22 atoms, 4 bands, 159 irreducible k-points): 4 s on 4 vCPUs (AMD EPYC).", "Together these used 1.8 vCPU-hours."]}}